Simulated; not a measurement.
{"title": "Selective deposition: HfCl₄ [hafnium tetrachloride] on a layer of the inhibitor Hacac [acetylacetone (enol)] on amorphous Si₃N₄ with 4.3 NH₂ and 4.3 NH per nm²", "layer": {"each_molecule_binds_by": "Hacac + NH₂* → C₅H₇O₂* + NH₃", "molecules_in_the_full_cell": 4, "molecules_per_nm2": 3.4, "note": "The layer is taken as given here, whether or not it would form and last at a process's temperature."}, "notation": "A star marks what is bound to the surface, and an inhibitor's group is written as its formula in square brackets.", "series": [{"series": "Selective deposition: HfCl₄ [hafnium tetrachloride] on a layer of Hacac [acetylacetone (enol)] on each surface", "what_changes": "the surface"}, {"series": "Selective deposition: each precursor on a layer of Hacac [acetylacetone (enol)] on amorphous Si₃N₄ with 4.3 NH₂ and 4.3 NH per nm²", "what_changes": "the precursor"}, {"series": "Selective deposition: HfCl₄ [hafnium tetrachloride] on a layer of each inhibitor on amorphous Si₃N₄ with 4.3 NH₂ and 4.3 NH per nm²", "what_changes": "the inhibitor"}], "method": {"slab": "The slab was cut from a glass that learned NEP potentials quenched from the melt, and that r²SCAN+rVV10 relaxed to zero stress. Its lower part is held, and the cut bonds there are capped with H. The learned PET-MAD-S 1.6 annealed both the glass and the slab's top, and r²SCAN+rVV10 then chose among several forms. Learned potentials proposed the layer's packing. For this record DFT relaxed all but the 39 held atoms of the slab's 149 (Si₃₁C₂₀H₄₈N₄₂O₈), in a periodic cell of 10.73 by 10.87 Å at 87° (1.16 nm²) that is 30 Å high. Those atoms and that height are the full layer's.", "dft": "Plane-wave PAW DFT, with a cutoff of 540 eV (around which the plane waves fade out), the Γ point alone, Gaussian smearing of 0.01 eV and a dipole correction. Each gas is one molecule in a box, at the same cutoff. Structures were converged on r²SCAN+rVV10's own forces, to 0.05 eV/Å, or at worst 0.1, unless a doubt says otherwise, by our optimiser, in which a learned potential only chooses the next point. Each energy is then a single point with a search for lower electronic states, magnetic ones included. The values in HSE06-D3(BJ), optB88-vdW, rev-vdW-DF2 and ωB97M-V are such single points on r²SCAN+rVV10's structures, and not those methods' own minima or saddles.", "search": "The structures were proposed by the potential PET-MAD (PET-MAD-S 1.6, learned from r²SCAN without spin), with D3(BJ) added. For binding, the whole precursor was dropped on the layer from up to 32 starts, and the lowest were briefly annealed with the layer. A reaction's own start counts as bound too, unless the potential's way in to it has a hump that would hinder it. A lower start behind such a hump is noted, or listed as a reaction if it binds by over 1.8 eV. Each search's energies count from the lowest, in DFT, of a few forms of the layer alone, among them any lower one that it had itself made. These reactions were searched, unless a note says otherwise: the sort that is fastest on the clean face and up to two others, at the roomiest places that the layer leaves, and the likeliest of a few sorts of attack on the inhibitor. For each, the precursor was lowered into the layer from up to 32 starts, held with its bonds half made, and annealed. The lowest structures were climbed to saddles, or scanned along those bonds. Where the top was low, the precursor was also drawn back out by stages, to look for a higher point on its way in. DFT then converged the best path's top and its products, but didn't follow the path between them. A saddle has a negative curvature in DFT along the reacting bonds, and may have soft unstable motions besides. Where none was reached, the top is a structure that springs held, without the springs' energy, which can lie above or below the true saddle. Where the way in has a top too, the values are for the one whose free energy at 500 K is estimated to be higher, and each rate takes whichever is higher by its own method and temperature. A second learned potential also annealed some of the best structures, and its structure is used where DFT found that clearly lower. A lower pose or path, or another reaction altogether, may exist.", "states": "All of these are r²SCAN+rVV10's, unless a key names another method. An atom's number is its place in the cell, and a bonded neighbour is any atom within about 1.3 times the sum of the covalent radii, which at a saddle can be a mere contact. Energies count from the surface before the step, with any arriving gas far away. A slab's gap and edges are those of the whole thin slab at its k-points, surface states and underside included, so they aren't the material's own. The dipole is the whole cell's, and is positive where its positive end is on top. The room above a site is the mean distance to the inhibitors' nearest heavy atom from points 1.5, 3 and 4.5 Å above it, each counted up to 6 Å. Positions are those of the precursor and the atoms that hold it, with the vacuum along +z.", "rates": "Rates are by transition-state theory, from each named method's energies on r²SCAN+rVV10's structures, with a value for each temperature. The spread is the range of the methods' logarithms. rev-vdW-DF2 and optB88-vdW are close kin, so their agreement shows little. Gases are ideal, with their translation, rigid rotation, symmetry number and spin. Vibrations from the clean face are r²SCAN+rVV10's harmonic ones for the same sort of state without the inhibitor, so they leave out any entropy that crowding takes. Estimated vibrations come from a rule of ours, which turns a gas's rigid motions into soft vibrations and is fitted to calculated ones, so their prefactors are only typical ones. On 919 calculated states, most of them outside that fit, it misses the free energy's thermal part by 12% on average (about 13-fold in a rate at 280 °C), and by far more with bulky ligands, so it's shifted to match a like calculated state where there is one. Every site is taken to cover 0.2 nm², to match the calculated one, to ignore its neighbours and to trap each molecule that strikes it while it's empty. Desorption follows from that by detailed balance. “At once” marks a constant over kT/h, about 10¹³ s⁻¹, where this theory fails and no spread is given. A reaction's rate is how fast an unreacted site is converted for good, if that were its only reaction. A product can fall back until its by-product leaves, or until a further step uses it up, which is assumed to take a second. Only the time that a site spends unreacted is counted, so a rate can exceed that step's. The rate includes the wait for a molecule, so it can't exceed the collisions, and methods that all reach that limit may still differ on the barrier. Tunnelling, other conformers and a weakly bound molecule's free gliding are left out, so the spread isn't the whole error. These are single steps on an ideal face, and not rates of growth."}, "known_errors": ["This method's transition states missed our check against measurements: r²SCAN+rVV10 put 18 of 19, mostly of small molecules on silicon and metals, lower against the gas than experiments do, and was off by 0.38 eV on average (76% of their mean size, or 3.7 decades in a rate at 250 °C), and rev-vdW-DF2 by 0.30 eV (59%). A second check judged r²SCAN+rVV10's mean errors by pass marks that we fixed beforehand. Its measurements are mostly of small molecules, and its desorptions mostly of weakly bound ones, near 200 K. The 55 free-energy barriers to desorption from metals were 22% off, mostly too high, which passes, but is no better than guessing one value for all (rev-vdW-DF2 was 30% off, mostly too low, and misses). Without Au and Ag r²SCAN+rVV10's error is 32%, which would miss. The 31 on bare oxides and graphite were 18% off, which passes (rev-vdW-DF2 was 29% off, and misses). The 20 prefactors of desorption were 1.5 decades off, mostly too high, which only just passes, but is no better than guessing one value for all. The 16 free-energy barriers to a first reaction on metals were 26% off, mostly too low, which misses (rev-vdW-DF2 was 26% off, mostly too low, and misses). The 14 free-energy barriers to a layer's decomposition on metals were 51% off, mostly too high, which misses, and is no better than guessing one value for all (rev-vdW-DF2 was 50% off, and misses). The worst was four times too high, in a perfect layer that left its fragments no free site, and 3 more layers gave no value. The 10 chances that a precursor reacts at a collision were 4.2 decades off, too high in 8, which misses, and is no better than guessing one value for all (rev-vdW-DF2 was 4.0 decades off, too high in 8, and misses). About half of those references are our estimates from the dose that saturates a face, whereas the calculation is for its best site. The 12 chances that H₂ or CH₄ reacts at a collision with a metal were 1.6 decades off, too high in 12, which passes (rev-vdW-DF2 was 1.0 decades off, too high in 10, and passes). The 43 full layers' densities were 27% off, which misses. On metals the outcome was right for 42 of 43 molecules that react on heating, and 18 of 27 that leave whole, which misses. Another 5 of its slowest cases hadn't ended. No rate was checked for a precursor of Mo, Ru or Hf, on a native oxide, or for any precursor on a layer.", "The layer is one packing in a small periodic cell, on an ideal slab, and a missing molecule repeats in every cell. A real layer has a range of gaps, and boundaries and dirt, and can spread aside to make room. A co-reactant can also change it, as by hydrolysing a silane's remaining ligands. So these numbers don't say whether a real film grows. No barrier in a layer has been checked against a measurement.", "Forty cases on layers were searched again, from another seed and with twice the effort. In r²SCAN+rVV10, 76 bound states moved by 0.06 eV on average (5% of the binding), and three were lower by 0.2 to 0.9 eV. 126 reactions' tops moved by 0.15 eV (13% of their mean distance from the gas's level): 12 were lower by 0.2 to 1.3 eV, and 14 higher by 0.2 to 1.0. So the fastest rate at 250 °C moved over a hundredfold on 17 of 75 faces. Both searches share their potentials and their rules for sites, and can miss the same path.", "Outside the rates, energies are electronic ones, extrapolated to no smearing, with no zero-point, thermal or entropy terms and no spin–orbit coupling. They hold for this slab and coverage, and the slab's size wasn't varied for this case.", "These are calculated steps on ideal slabs, and no forecast of whether or where a film grows, even where the methods agree. A rule that we built on such steps called 22 of 50 published cases of selective deposition rightly (44%), where always saying “no selectivity” gets 25.", "The Si₃N₄ slab isn't in its lowest form. The values here count from the slab as it was prepared, unless they say otherwise."], "doubts": ["This is one patch of 1.2 nm² of one glass, whose sites differ from each other and from other patches'. Its top has tetrahedra that share an edge, which may be unusually reactive."], "on_the_full_layer": {"the_layer_alone": {"room_above_the_roomiest_site_Å": 2.3, "gap_eV": {"r²SCAN+rVV10": 2.79, "HSE06-D3(BJ)": 3.81}, "band_edges_from_the_vacuum_eV": {"r²SCAN+rVV10": {"highest_filled": -5.1, "lowest_empty": -2.31}, "HSE06-D3(BJ)": {"highest_filled": -5.69, "lowest_empty": -1.87}}, "dipole_e_Å": 0.11}, "binding": {"value": {"quantity": "adsorption energy of the whole precursor, which is negative where it binds", "eV": {"r²SCAN+rVV10": -1.47, "HSE06-D3(BJ)": -1.48, "optB88-vdW": -1.44, "rev-vdW-DF2": -1.29, "ωB97M-V": -1.43}, "agreement": "The slab's 5 methods with dispersion agree on the sign, and span 0.19 eV, or 13% of r²SCAN+rVV10's value."}, "held_by": "bonding of its Hf to an inhibitor's O", "shortest_distances_Å": {"its Hf to an inhibitor's O": 2.1}, "height_of_its_Hf_above_the_undisturbed_layer's_highest_heavy_atom_Å": 1.9, "bader_charge_of_the_bound_molecule_e": -0.1}, "reactions": [{"sort": "exchange of its Cl with the face's N–H", "equation": "N–H* + HfCl₄ → N–HfCl₃* + HCl", "outcome": "DFT converged a saddle. On the way in between the inhibitors, the potential found no hump that lay above both its own top of the reaction and a level 1.1 eV under the gas.", "doubts": ["Some of these results are doubtful; see the notes after them."], "values": [{"quantity": "energy of the saddle, from the layer and the gas apart", "eV": {"r²SCAN+rVV10": 1.61, "HSE06-D3(BJ)": 1.48, "optB88-vdW": 1.62, "rev-vdW-DF2": 1.82, "ωB97M-V": 1.4}, "agreement": "The slab's 5 methods with dispersion agree on the sign, and span 0.42 eV, or 26% of r²SCAN+rVV10's value."}, {"quantity": "barrier, from the bound precursor to the saddle", "eV": {"r²SCAN+rVV10": 3.08, "HSE06-D3(BJ)": 2.96, "optB88-vdW": 3.06, "rev-vdW-DF2": 3.11, "ωB97M-V": 2.83}, "agreement": "The slab's 5 methods with dispersion span 0.28 eV, or 9% of r²SCAN+rVV10's value."}, {"quantity": "that top less the same reaction's on the clean face, each from its own reactants apart, in its own cell and at its own best site, which needn't be the same one", "eV": {"r²SCAN+rVV10": 2.9, "HSE06-D3(BJ)": 2.97, "optB88-vdW": 2.85, "rev-vdW-DF2": 2.89, "ωB97M-V": 2.72}, "agreement": "The slab's 5 methods with dispersion agree on the sign, and span 0.25 eV, or 9% of r²SCAN+rVV10's value."}, {"quantity": "reaction energy with its last product in the gas, from the layer and the gas apart", "eV": {"r²SCAN+rVV10": 1.13, "HSE06-D3(BJ)": 1.01, "optB88-vdW": 1.11, "rev-vdW-DF2": 1.26, "ωB97M-V": 0.99}, "agreement": "The slab's 5 methods with dispersion agree on the sign, and span 0.27 eV, or 24% of r²SCAN+rVV10's value."}], "states": [{"state": "the reaction's top", "energy_eV": 1.61, "lengths_Å": {"Hf150–N91": 2.12, "N91–H93": 2.36, "Hf150–Cl151": 3.97, "H93–Cl151": 1.3, "H93–N65": 5.83}, "height_of_its_Hf_above_the_undisturbed_layer's_highest_heavy_atom_Å": -2.2, "bonded_neighbours_Å": {"N65": "H89 1.01, Si64 1.69, Si47 1.70", "N91": "H92 1.03, Si61 1.73, Hf150 2.12", "H93": "Cl151 1.30", "Hf150": "O96 2.03, N91 2.12, Cl154 2.39, Cl152 2.45, Cl153 2.47, C139 2.79", "Cl151": "H93 1.30"}, "bader_charges_e": {"N65": -2.06, "N91": -1.76, "H93": 0.34, "Hf150": 2.55, "Cl151": -0.34}, "gap_eV": {"r²SCAN+rVV10": 2.03, "HSE06-D3(BJ)": 2.99}, "dipole_e_Å": -0.23}, {"state": "the surface without what leaves", "energy_eV": 1.13, "lengths_Å": {"Hf150–N91": 2.09}, "height_of_its_Hf_above_the_undisturbed_layer's_highest_heavy_atom_Å": -2.0, "bonded_neighbours_Å": {"N65": "H89 1.02, Si64 1.68, Si47 1.72", "N91": "H92 1.03, Si61 1.72, Hf150 2.09", "Hf150": "O96 2.07, N91 2.09, Cl152 2.35, Cl154 2.41, Cl153 2.43"}, "bader_charges_e": {"N65": -2.06, "N91": -1.8, "Hf150": 2.53}, "gap_eV": {"r²SCAN+rVV10": 2.25, "HSE06-D3(BJ)": 3.24}, "dipole_e_Å": -0.34}], "positions_Å": {"the reaction's top": "Si47 10.03 5.75 11.45; Si61 9.38 2.76 12.43; Si64 7.94 7.57 12.50; N65 8.74 6.09 12.52; H89 8.34 5.34 13.07; N91 9.06 3.03 14.11; H92 10.01 2.91 14.50; H93 9.24 0.94 15.20; O96 10.07 4.98 15.91; C139 5.98 2.55 16.37; Hf150 8.31 3.97 15.85; Cl151 8.55 0.01 15.78; Cl152 6.63 5.13 14.50; Cl153 7.46 5.46 17.62; Cl154 9.20 2.57 17.58"}, "notes_on_the_results": {"doubts": ["Its saddle wasn't followed down to the reactants and the products.", "In the learned potential its products didn't keep the equation's bonds while they lay together on the surface, so only their energy apart is given."]}}, {"sort": "an attack at the O that anchors the inhibitor, with a ligand going to the face's Si", "equation": "[C₅H₇O₂]* + HfCl₄ → Cl* + [C₅H₇O₂]HfCl₃", "outcome": "DFT converged a saddle, which in the learned potential leads from the whole precursor to the products. On the way in between the inhibitors, the potential found no hump that lay above both its own top of the reaction and a level 1.1 eV under the gas.", "values": [{"quantity": "energy of the saddle, from the layer and the gas apart", "eV": {"r²SCAN+rVV10": 1.73, "HSE06-D3(BJ)": 1.83, "optB88-vdW": 1.6, "rev-vdW-DF2": 1.84, "ωB97M-V": 1.6}, "agreement": "The slab's 5 methods with dispersion agree on the sign, and span 0.24 eV, or 14% of r²SCAN+rVV10's value."}, {"quantity": "barrier, from the bound precursor to the saddle", "eV": {"r²SCAN+rVV10": 3.2, "HSE06-D3(BJ)": 3.31, "optB88-vdW": 3.04, "rev-vdW-DF2": 3.13, "ωB97M-V": 3.03}, "agreement": "The slab's 5 methods with dispersion span 0.28 eV, or 9% of r²SCAN+rVV10's value."}, {"quantity": "reaction energy with all the products on the surface, from the layer and the gas apart", "eV": {"r²SCAN+rVV10": -1.87, "HSE06-D3(BJ)": -1.84, "optB88-vdW": -1.8, "rev-vdW-DF2": -1.62, "ωB97M-V": -1.86}, "agreement": "The slab's 5 methods with dispersion agree on the sign, and span 0.25 eV, or 13% of r²SCAN+rVV10's value."}, {"quantity": "reaction energy with its last product in the gas, from the layer and the gas apart", "eV": {"r²SCAN+rVV10": -0.54, "HSE06-D3(BJ)": -0.5, "optB88-vdW": -0.31, "rev-vdW-DF2": -0.5, "ωB97M-V": -0.39}, "agreement": "The slab's 5 methods with dispersion agree on the sign, and span 0.23 eV, or 43% of r²SCAN+rVV10's value."}], "states": [{"state": "the reaction's top", "energy_eV": 1.73, "lengths_Å": {"Hf150–O114": 2.28, "Cl151–Si71": 2.4, "Hf150–Cl151": 2.57, "O114–Si71": 2.25}, "height_of_its_Hf_above_the_undisturbed_layer's_highest_heavy_atom_Å": -1.0, "bonded_neighbours_Å": {"Si71": "N70 1.74, N66 1.78, N58 1.82, O114 2.25, Cl151 2.40", "O114": "C112 1.36, Si71 2.25, Hf150 2.28", "Hf150": "O96 2.11, O114 2.28, Cl152 2.39, Cl153 2.41, Cl154 2.45, Cl151 2.57, C112 2.76", "Cl151": "Si71 2.40, Hf150 2.57"}, "bader_charges_e": {"Si71": 3.04, "O114": -1.27, "Hf150": 2.53, "Cl151": -0.69}, "gap_eV": {"r²SCAN+rVV10": 2.09, "HSE06-D3(BJ)": 3.08}, "dipole_e_Å": -0.43}, {"state": "the products on the surface", "energy_eV": -1.87, "lengths_Å": {"Hf150–O114": 2.13, "Cl151–Si71": 2.05, "Hf150–Cl151": 4.36, "O114–Si71": 5.13}, "height_of_its_Hf_above_the_undisturbed_layer's_highest_heavy_atom_Å": 0.5, "bonded_neighbours_Å": {"Si71": "N66 1.75, N70 1.76, N58 1.80, Cl151 2.05", "O114": "C112 1.28, Hf150 2.13", "Hf150": "O110 2.06, O114 2.13, O96 2.18, Cl153 2.39, Cl154 2.42, Cl152 2.44", "Cl151": "Si71 2.05"}, "bader_charges_e": {"Si71": 3.13, "O114": -1.25, "Hf150": 2.63, "Cl151": -0.78}, "gap_eV": {"r²SCAN+rVV10": 2.47, "HSE06-D3(BJ)": 3.44}, "dipole_e_Å": -0.63}, {"state": "the surface without what leaves", "energy_eV": -0.54, "lengths_Å": {"Cl151–Si71": 2.07}, "bonded_neighbours_Å": {"Si71": "N66 1.75, N70 1.76, N58 1.79, Cl151 2.07", "Cl151": "Si71 2.07"}, "bader_charges_e": {"Si71": 3.13, "Cl151": -0.8}, "gap_eV": {"r²SCAN+rVV10": 2.84, "HSE06-D3(BJ)": 3.87}, "dipole_e_Å": 0.36}]}], "rates": {"celsius": [150, 250, 350], "gas_pressure_Pa": 10, "log10_collisions_with_a_site_per_second": [4.2, 4.1, 4.1], "the_whole_molecule": {"vibrations": "estimated", "entropy_of_adsorption_J_per_mol_K_at_250_C_and_1_bar": -209, "desorption": {"log10_prefactor_per_second_at_250_C": 18.8, "arrhenius_activation_energy_eV_at_250_C": {"r²SCAN+rVV10": 1.47, "rev-vdW-DF2": 1.29, "optB88-vdW": 1.44, "HSE06-D3(BJ)": 1.49, "ωB97M-V": 1.43}, "log10_rate_constant_per_second": {"r²SCAN+rVV10": [1.3, 4.6, 6.9], "rev-vdW-DF2": [3.4, 6.3, 8.3], "optB88-vdW": [1.6, 4.9, 7.1], "HSE06-D3(BJ)": [1.1, 4.5, 6.8], "ωB97M-V": [1.8, 5.0, 7.2], "spread": [2.3, 1.8, 1.5]}}, "log10_share_of_sites_taken_if_it_did_not_react": {"r²SCAN+rVV10": [0.0, -0.6, -2.8], "rev-vdW-DF2": [-0.1, -2.2, -4.3], "optB88-vdW": [0.0, -0.9, -3.1], "HSE06-D3(BJ)": [0.0, -0.5, -2.7], "ωB97M-V": [0.0, -1.0, -3.2], "spread": [0.1, 1.7, 1.6]}}, "reactions": [{"equation": "N–H* + HfCl₄ → N–HfCl₃* + HCl", "vibrations": "from the clean face and estimated", "over_its_transition_state_from_the_bound_molecule": {"log10_prefactor_per_second_at_250_C": 13.1, "arrhenius_activation_energy_eV_at_250_C": {"r²SCAN+rVV10": 3.07, "rev-vdW-DF2": 3.1, "optB88-vdW": 3.06, "HSE06-D3(BJ)": 2.95, "ωB97M-V": 2.82}, "log10_rate_constant_per_second": {"r²SCAN+rVV10": [-23.5, -16.5, -11.7], "rev-vdW-DF2": [-23.8, -16.8, -12.0], "optB88-vdW": [-23.3, -16.3, -11.6], "HSE06-D3(BJ)": [-22.0, -15.3, -10.8], "ωB97M-V": [-20.5, -14.1, -9.7], "spread": [3.3, 2.7, 2.3]}}, "log10_chance_that_a_colliding_molecule_reacts_before_it_leaves": {"r²SCAN+rVV10": [-24.7, -21.1, -18.6], "rev-vdW-DF2": [-27.2, -23.1, -20.3], "optB88-vdW": [-24.9, -21.2, -18.7], "HSE06-D3(BJ)": [-23.1, -19.8, -17.5], "ωB97M-V": [-22.2, -19.1, -16.9], "spread": [5.0, 4.0, 3.4]}, "log10_rate_per_site_per_second_if_it_were_the_only_reaction": {"r²SCAN+rVV10": [-23.5, -17.1, -14.5], "rev-vdW-DF2": [-23.9, -19.0, -16.2], "optB88-vdW": [-23.3, -17.2, -14.6], "HSE06-D3(BJ)": [-22.0, -15.9, -13.5], "ωB97M-V": [-20.5, -15.0, -12.8], "spread": [3.4, 4.0, 3.4]}}, {"equation": "[C₅H₇O₂]* + HfCl₄ → Cl* + [C₅H₇O₂]HfCl₃, where the inhibitor's group is in square brackets", "vibrations": "estimated", "over_its_transition_state_from_the_bound_molecule": {"log10_prefactor_per_second_at_250_C": 13.1, "log10_rate_constant_per_second": {"r²SCAN+rVV10": [-25.6, -18.2, -13.2], "rev-vdW-DF2": [-24.7, -17.5, -12.6], "optB88-vdW": [-23.6, -16.6, -11.8], "HSE06-D3(BJ)": [-26.9, -19.3, -14.1], "ωB97M-V": [-23.5, -16.5, -11.8], "spread": [3.4, 2.8, 2.3]}}, "log10_rate_per_site_per_second_if_it_were_the_only_reaction": {"r²SCAN+rVV10": [-25.6, -18.8, -16.0], "rev-vdW-DF2": [-24.8, -19.7, -16.8], "optB88-vdW": [-23.6, -17.5, -14.9], "HSE06-D3(BJ)": [-26.9, -19.8, -16.8], "ωB97M-V": [-23.5, -17.5, -14.9], "spread": [3.4, 2.3, 1.9]}}]}}, "on_the_layer_with_one_molecule_missing": {"the_layer_alone": {"room_above_the_roomiest_site_Å": 3.8, "gap_eV": {"r²SCAN+rVV10": 2.86, "HSE06-D3(BJ)": 3.88}, "band_edges_from_the_vacuum_eV": {"r²SCAN+rVV10": {"highest_filled": -5.27, "lowest_empty": -2.4}, "HSE06-D3(BJ)": {"highest_filled": -5.87, "lowest_empty": -1.99}}, "dipole_e_Å": 0.0}, "binding": {"value": {"quantity": "adsorption energy of the whole precursor, which is negative where it binds", "eV": {"r²SCAN+rVV10": -1.56, "HSE06-D3(BJ)": -1.53, "optB88-vdW": -1.56, "rev-vdW-DF2": -1.35, "ωB97M-V": -1.56}, "agreement": "The slab's 5 methods with dispersion agree on the sign, and span 0.21 eV, or 13% of r²SCAN+rVV10's value."}, "held_by": "bonding of its Hf to an inhibitor's O", "shortest_distances_Å": {"its Hf to an inhibitor's O": 2.12}, "height_of_its_Hf_above_the_undisturbed_layer's_highest_heavy_atom_Å": 1.4, "bader_charge_of_the_bound_molecule_e": -0.1}, "reactions": [{"sort": "exchange of its Cl with the face's N–H", "equation": "N–H* + HfCl₄ → N–HfCl₃* + HCl"}, {"sort": "an attack at the O that anchors the inhibitor, with a ligand going to the face's Si", "equation": "[C₅H₇O₂]* + HfCl₄ → Cl* + [C₅H₇O₂]HfCl₃"}], "rates": {"celsius": [150, 250, 350], "gas_pressure_Pa": 10, "log10_collisions_with_a_site_per_second": [4.2, 4.1, 4.1], "the_whole_molecule": {"vibrations": "estimated", "entropy_of_adsorption_J_per_mol_K_at_250_C_and_1_bar": -209, "desorption": {"log10_prefactor_per_second_at_250_C": 18.8, "arrhenius_activation_energy_eV_at_250_C": {"r²SCAN+rVV10": 1.56, "rev-vdW-DF2": 1.35, "optB88-vdW": 1.56, "HSE06-D3(BJ)": 1.53, "ωB97M-V": 1.56}, "log10_rate_constant_per_second": {"r²SCAN+rVV10": [0.2, 3.8, 6.2], "rev-vdW-DF2": [2.8, 5.8, 7.9], "optB88-vdW": [0.2, 3.8, 6.2], "HSE06-D3(BJ)": [0.5, 4.0, 6.4], "ωB97M-V": [0.2, 3.7, 6.1], "spread": [2.6, 2.1, 1.8]}}, "log10_share_of_sites_taken_if_it_did_not_react": {"r²SCAN+rVV10": [0.0, -0.2, -2.1], "rev-vdW-DF2": [0.0, -1.7, -3.8], "optB88-vdW": [0.0, -0.2, -2.1], "HSE06-D3(BJ)": [0.0, -0.3, -2.3], "ωB97M-V": [0.0, -0.2, -2.1], "spread": [0.0, 1.5, 1.7]}}, "reactions": [{"equation": "N–H* + HfCl₄ → N–HfCl₃* + HCl"}, {"equation": "[C₅H₇O₂]* + HfCl₄ → Cl* + [C₅H₇O₂]HfCl₃, where the inhibitor's group is in square brackets", "vibrations": "estimated", "over_its_transition_state_from_the_bound_molecule": {"log10_prefactor_per_second_at_250_C": 13.1, "log10_rate_constant_per_second": {"r²SCAN+rVV10": [-12.5, -7.6, -4.3], "rev-vdW-DF2": [-11.0, -6.4, -3.2], "optB88-vdW": [-10.6, -6.0, -3.0], "HSE06-D3(BJ)": [-12.5, -7.6, -4.3], "ωB97M-V": [-10.8, -6.3, -3.1], "spread": [1.9, 1.6, 1.3]}}, "log10_rate_per_site_per_second_if_it_were_the_only_reaction": {"r²SCAN+rVV10": [-12.5, -7.8, -6.4], "rev-vdW-DF2": [-11.0, -8.1, -7.1], "optB88-vdW": [-10.6, -6.2, -5.1], "HSE06-D3(BJ)": [-12.5, -7.9, -6.6], "ωB97M-V": [-10.8, -6.4, -5.2], "spread": [1.9, 1.9, 2.0]}}]}}, "run_times": ["annealing of the layer with the learned potential PET-MAD and D3(BJ), 2 runs (138 to 149 atoms): 452 to 806 s each on 16 vCPUs (AMD EPYC).", "search for the precursor's poses on the layer with the learned potential PET-MAD and D3(BJ), 2 runs (143 to 154 atoms): 1,074 to 1,231 s each on 16 vCPUs (AMD EPYC).", "search for the precursor's reaction in the layer with the learned potential PET-MAD and D3(BJ), 4 runs (143 to 154 atoms): 2,284 to 3,889 s each on 16 vCPUs (AMD EPYC, Intel Xeon).", "r²SCAN+rVV10 relaxation of a molecule in the DFT code, with the learned potential PET-MAD choosing the steps, 3 runs (2 to 18 atoms): 15 to 101 s each on 8 vCPUs (AMD EPYC, Intel Xeon).", "r²SCAN+rVV10 single point of a molecule in the DFT code, with a search for lower electronic states, 3 runs (2 to 18 atoms): 16 to 131 s each on 8 vCPUs (AMD EPYC, Intel Xeon).", "r²SCAN+rVV10 relaxation, with the learned potential PET-MAD choosing the steps, 20 runs (125 to 154 atoms): 25 to 282 s each on 16 vCPUs (AMD EPYC, Intel Xeon).", "anneals by molecular dynamics, and relaxations with a learned potential, and not DFT, 6 runs (143 to 154 atoms): 155 to 216 s each on one shared H100.", "r²SCAN+rVV10 single point, with a search for lower electronic states, 15 runs (125 to 154 atoms): 81 to 223 s each on 16 vCPUs (AMD EPYC, Intel Xeon).", "r²SCAN+rVV10 search for a saddle in the DFT code, with the learned potential PET-MAD choosing the steps, 6 runs (143 to 154 atoms): 109 to 469 s each on 16 vCPUs (AMD EPYC, Intel Xeon).", "r²SCAN+rVV10 relaxation of a molecule in the DFT code, with the learned potential PET-MAD choosing the steps (18 atoms): 90 s on 16 vCPUs (AMD EPYC).", "r²SCAN+rVV10 single point of a molecule in the DFT code, with a search for lower electronic states (18 atoms): 82 s on 16 vCPUs (AMD EPYC).", "rev-vdW-DF2 single point, with a search for lower electronic states, 3 runs (125 to 149 atoms): 54 to 60 s each on 16 vCPUs (AMD EPYC, Intel Xeon).", "optB88-vdW single point, with a search for lower electronic states, 3 runs (125 to 149 atoms): 58 to 63 s each on 16 vCPUs (AMD EPYC, Intel Xeon).", "HSE06-D3(BJ) single point, with a search for lower electronic states, 2 runs (138 to 149 atoms): 17 to 21 s each on one H200.", "ωB97M-V single point, with a search for lower electronic states, 2 runs (138 to 149 atoms): 31 to 34 s each on one H200.", "rev-vdW-DF2 single point of a molecule in the DFT code, with a search for lower electronic states, 3 runs (2 to 18 atoms): 15 to 86 s each on 8 vCPUs (AMD EPYC, Intel Xeon).", "optB88-vdW single point of a molecule in the DFT code, with a search for lower electronic states, 3 runs (2 to 18 atoms): 11 to 90 s each on 8 vCPUs (AMD EPYC, Intel Xeon).", "HSE06-D3(BJ) single point of a molecule in the DFT code, with a search for lower electronic states, 2 runs (2 to 5 atoms): 14 to 31 s each on 8 vCPUs (AMD EPYC).", "ωB97M-V single point of a molecule in the DFT code, with a search for lower electronic states, 2 runs (2 to 5 atoms): 35 to 54 s each on 8 vCPUs (AMD EPYC).", "rev-vdW-DF2 single point of a molecule in the DFT code, with a search for lower electronic states (18 atoms): 38 s on 16 vCPUs (AMD EPYC).", "optB88-vdW single point of a molecule in the DFT code, with a search for lower electronic states (18 atoms): 40 s on 16 vCPUs (AMD EPYC).", "HSE06-D3(BJ) single point of a molecule in the DFT code, with a search for lower electronic states, 2 runs (18 atoms): 10 to 12 s each on one H200.", "ωB97M-V single point of a molecule in the DFT code, with a search for lower electronic states, 2 runs (18 atoms): 23 to 27 s each on one H200.", "rev-vdW-DF2 single points on 6 structures in the DFT code, with a search for lower electronic states, 2 runs (143 to 154 atoms): 322 to 425 s each on 16 vCPUs (AMD EPYC).", "optB88-vdW single points on 6 structures in the DFT code, with a search for lower electronic states, 2 runs (143 to 154 atoms): 377 to 400 s each on 16 vCPUs (AMD EPYC).", "HSE06-D3(BJ) single points on 6 structures in the DFT code, with a search for lower electronic states, 2 runs (143 to 154 atoms): 90 to 105 s each on one H200.", "ωB97M-V single points on 6 structures in the DFT code, with a search for lower electronic states, 2 runs (143 to 154 atoms): 150 to 182 s each on one H200.", "HSE06-D3(BJ) single point, with a search for lower electronic states (125 atoms): 155 s on 16 vCPUs (AMD EPYC).", "ωB97M-V single point, with a search for lower electronic states (125 atoms): 755 s on 16 vCPUs (Intel Xeon)."]}